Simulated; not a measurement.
{"material": "amorphous SiO₂/largely crystalline HfO₂ with an oxide layer of 50% Eu and 50% Nb", "family": "dipole layers between amorphous silica and largely crystalline hafnia", "design": {"dopant": "Eu", "codopant": "Nb", "share": 50}, "added_cations_1e14_per_cm2": {"Eu": 3.63, "Nb": 3.63}, "method": "Learned potentials made this structure. NEP89 quenched the two films, and PET-MAD relaxed them, and then, with every mass set to 25 u, melted the middle of the stack at 5000 K, held it at 3200 K for 4.5 ps, cooled it to 1400 K in 9 ps and then to 100 K, and relaxed it. r²SCAN in VASP at 420 eV (PAW, Γ point, dipole correction) then relaxed it for up to 12 steps, towards 0.12 eV/Å. Atoms tagged 0 stayed where the potentials put them, and those tagged 2 moved as one body. A threshold shift is the vacuum step of a blank, which is the same stack with a layer of HfO₂, less this stack's. The learned potential is poor for open 4f shells, so it melted Y in place of Eu, and only the DFT relaxation tells the two apart. There Eu is trivalent, with its 4f electrons held in the core, so their levels are left out of the gap. Our DFT code has no PAW file of Eu, Gd or Yb with 4f in the core, so VASP calculated these cells. The undoped ones are our DFT code's.", "check_against_measurements": "This method missed its check: for six elements, differences between mean shifts were 0.32 V off, where 0.25 was allowed and predicting no change gives 0.44. That supports a large change's direction, and not its size. The other quantities are unchecked. No measured shift was compared for Eu. No measured shift was compared for Nb.", "limits": "There is no silicon channel, gate metal or fixed charge, and the layer was put at the interface by hand. The potentials have no explicit long-range electrostatics. PET-MAD's energies favour large dipoles more than r²SCAN's do, so it probably exaggerates differences between layers. The slab's free faces can set its gap. The melt's height is fixed by an assumed volume for each oxide, which the added thickness mostly repeats.", "note": "This is one small glass. Its step scatters from glass to glass by 0.6 to 1.2 V, depending on the layer, so only the mean of many is a prediction. A state's shares are of its weight inside VASP's PAW spheres, and another division would give other shares.", "zero_of_the_shifts": "The blank only adds HfO₂ to HfO₂, which should shift nothing, yet its vacuum step lies 0.26 ± 0.05 V from that of the stack with no layer, for an unknown cause. So the zero of these shifts is unsure by about that much, and those from the blank were mostly more negative than the measured ones. This layer's mean shift is negative from the blank and positive from the stack with no layer, so the calculation doesn't show which way it moves a threshold.", "threshold_shift_of_all_cells_V": {"mean": -0.213, "standard_error": 0.067, "cells": 127, "mean_from_the_stack_with_no_layer": 0.052}, "r2SCAN": {"vacuum_step_hafnia_less_silica_eV": -1.188, "slab_gap_eV": 2.534, "highest_filled_state_shares": {"O": 0.92, "Si": 0.0, "Hf": 0.01, "Eu": 0.06, "Nb": 0.01}, "lowest_empty_state_shares": {"O": 0.14, "Si": 0.0, "Hf": 0.03, "Eu": 0.0, "Nb": 0.82}, "threshold_shift_V": -0.634, "largest_force_left_eV_per_angstrom": 0.142, "dopants": {"Eu": {"effective_coordination_number": 5.34, "oxygen_bond_angstrom": 2.318, "share_of_its_oxygens_on_Si": 0.26, "share_of_its_oxygens_on_Hf": 0.53}, "Nb": {"effective_coordination_number": 4.85, "oxygen_bond_angstrom": 1.963, "share_of_its_oxygens_on_Si": 0.25, "share_of_its_oxygens_on_Hf": 0.55}}, "Si_O_Si_bridges": 44, "oxygens_on_one_Si": 8, "O_O_bonds": 0}, "structure_from_the_learned_potentials": {"cell_angstrom": [10.5, 10.5, 30.0], "elements": "O O Si O O O O O O Si Si Si Si O O Si O Si O O O Si Si O O Si O O Si O O O O Si O Si Si O O Si O O O O O O O O Si O O O Si O O O O Si Si Si Si O Si Si O O O O O Si O O Hf O O Hf O Hf Hf O O O Hf Hf O O Hf O Hf O Hf O O O Hf O Hf O O O O O Hf O O O O O O O O O O O O O O O O Hf O O Hf Hf O O O Hf O O Hf Hf O O O Hf O O Hf Hf O Hf Hf Hf O O Eu Nb O O O O O Nb O O Nb Eu Eu O O O O O O Eu O Nb", "tags": "110010010100100011101110111010101001111001101001011001010110000100111010212121212121211122222212111112212222111211112111111211222211222212212122111111111111111111111111", "positions_angstrom": [[1.115, 6.513, 15.246], [4.521, 8.309, 10.173], [0.344, 5.976, 6.421], [9.718, 9.804, 5.61], [4.184, 4.479, 10.481], [4.152, 6.838, 8.108], [7.251, 0.693, 5.494], [9.269, 4.4, 11.183], [0.529, 8.757, 7.729], [7.548, 0.524, 11.4], [0.458, 9.596, 9.101], [3.5, 6.407, 6.681], [5.176, 4.87, 11.72], [6.832, 5.11, 6.971], [0.654, 3.058, 8.153], [5.507, 4.121, 6.84], [6.974, 0.033, 9.954], [9.207, 8.542, 11.362], [7.885, 5.674, 9.304], [6.113, 8.684, 8.114], [2.809, 2.396, 9.227], [4.235, 3.114, 9.583], [8.155, 5.554, 10.882], [4.323, 5.068, 6.224], [0.117, 8.411, 12.165], [1.567, 8.975, 11.715], [10.261, 2.971, 13.138], [5.189, 3.599, 8.348], [1.209, 2.081, 9.266], [5.562, 2.706, 5.968], [6.766, 5.029, 11.488], [8.28, 10.356, 7.698], [6.371, 1.085, 12.398], [6.818, 10.139, 8.381], [4.544, 0.043, 5.578], [2.59, 0.436, 13.667], [5.024, 1.993, 12.22], [5.164, 8.868, 12.693], [9.592, 9.119, 9.877], [5.759, 1.071, 6.131], [3.595, 9.379, 7.728], [0.056, 3.933, 16.018], [4.883, 2.018, 10.599], [9.48, 6.137, 7.351], [5.106, 3.562, 12.729], [8.721, 3.647, 7.702], [3.735, 7.748, 5.719], [1.651, 9.183, 10.105], [0.486, 8.895, 6.094], [0.591, 2.474, 10.712], [8.542, 7.058, 11.37], [1.92, 6.02, 6.899], [4.563, 8.34, 8.532], [8.633, 1.756, 11.304], [1.916, 9.595, 5.65], [4.687, 6.335, 12.167], [0.292, 7.362, 5.525], [4.316, 7.864, 11.742], [10.177, 7.241, 15.736], [8.717, 0.44, 6.226], [3.476, 9.358, 6.1], [0.119, 4.393, 5.943], [10.071, 3.192, 6.937], [9.772, 2.896, 11.571], [9.642, 1.796, 6.224], [0.574, 0.648, 8.725], [2.739, 7.962, 12.106], [1.773, 10.442, 12.364], [7.166, 9.102, 15.104], [8.234, 5.179, 7.838], [8.254, 9.687, 12.03], [5.866, 0.78, 7.727], [6.645, 5.861, 22.979], [6.595, 5.545, 20.81], [4.896, 6.974, 22.688], [6.644, 6.837, 19.202], [6.644, 4.488, 24.451], [4.906, 4.117, 20.292], [1.398, 3.197, 24.079], [6.658, 8.31, 20.671], [3.147, 4.488, 24.45], [3.187, 3.008, 20.496], [8.397, 8.447, 24.075], [3.198, 1.444, 19.044], [1.399, 9.702, 22.492], [10.116, 8.334, 20.704], [6.636, 1.486, 19.049], [8.579, 2.626, 18.805], [3.145, 5.861, 22.977], [3.146, 9.738, 24.451], [10.146, 0.614, 22.975], [10.146, 4.49, 24.452], [3.146, 2.047, 24.506], [6.646, 7.297, 24.504], [1.418, 9.352, 20.412], [1.398, 4.452, 22.495], [10.078, 6.824, 19.235], [10.155, 2.989, 20.622], [4.831, 5.432, 18.725], [1.483, 5.196, 18.686], [1.54, 10.475, 18.748], [8.394, 4.452, 22.496], [8.397, 3.197, 24.079], [8.913, 6.533, 15.064], [10.146, 2.049, 24.503], [3.145, 7.296, 24.502], [4.896, 1.726, 22.689], [10.146, 7.3, 24.503], [8.366, 5.347, 18.848], [3.136, 1.297, 17.04], [6.74, 0.326, 20.821], [8.395, 9.702, 22.491], [3.15, 4.357, 16.128], [10.19, 5.528, 20.8], [8.443, 0.11, 18.721], [3.112, 0.299, 20.832], [8.396, 6.976, 22.688], [4.874, 7.922, 18.935], [6.655, 3.032, 20.47], [4.911, 5.901, 16.538], [4.942, 0.221, 18.96], [3.13, 5.519, 20.814], [8.381, 9.409, 20.383], [6.646, 0.611, 22.978], [1.305, 2.51, 18.898], [3.147, 8.279, 20.717], [10.146, 9.74, 24.445], [1.397, 8.447, 24.075], [4.896, 9.699, 22.494], [1.398, 1.728, 22.688], [8.418, 4.075, 20.396], [1.415, 4.034, 20.385], [4.897, 4.45, 22.493], [6.647, 2.047, 24.505], [6.647, 9.738, 24.45], [4.897, 8.445, 24.077], [1.362, 7.807, 19.001], [8.396, 1.728, 22.687], [3.146, 0.611, 22.979], [3.153, 6.828, 19.254], [1.396, 6.977, 22.686], [4.899, 9.387, 20.428], [10.145, 5.862, 22.979], [4.897, 3.196, 24.077], [8.395, 7.921, 18.913], [3.766, 1.412, 13.084], [4.962, 2.29, 16.246], [1.683, 5.351, 16.642], [10.196, 6.427, 17.217], [2.968, 9.742, 14.668], [8.781, 1.648, 14.966], [4.917, 2.719, 18.633], [1.483, 1.272, 14.626], [5.415, 9.165, 14.608], [6.794, 1.413, 17.07], [6.04, 4.338, 15.976], [10.15, 1.538, 19.023], [8.161, 5.145, 16.512], [1.65, 10.249, 16.489], [10.175, 0.391, 20.661], [2.987, 6.672, 17.176], [10.354, 1.143, 16.994], [6.679, 6.598, 17.178], [10.279, 8.846, 15.977], [5.221, 0.405, 15.156], [8.338, 10.465, 16.372], [4.823, 7.52, 15.374], [10.408, 2.39, 14.954]]}, "structure_after_r2SCAN": {"cell_angstrom": [10.5, 10.5, 30.0], "elements": "O O Si O O O O O O Si Si Si Si O O Si O Si O O O Si Si O O Si O O Si O O O O Si O Si Si O O Si O O O O O O O O Si O O O Si O O O O Si Si Si Si O Si Si O O O O O Si O O Hf O O Hf O Hf Hf O O O Hf Hf O O Hf O Hf O Hf O O O Hf O Hf O O O O O Hf O O O O O O O O O O O O O O O O Hf O O Hf Hf O O O Hf O O Hf Hf O O O Hf O O Hf Hf O Hf Hf Hf O O Eu Nb O O O O O Nb O O Nb Eu Eu O O O O O O Eu O Nb", "tags": "110010010100100011101110111010101001111001101001011001010110000100111010212121212121211122222212111112212222111211112111111211222211222212212122111111111111111111111111", "positions_angstrom": [[1.292, 6.673, 15.075], [4.516, 8.298, 10.156], [0.344, 5.976, 6.421], [9.718, 9.804, 5.61], [4.176, 4.439, 10.498], [4.152, 6.838, 8.108], [7.251, 0.693, 5.494], [9.275, 4.355, 11.181], [0.529, 8.757, 7.729], [7.625, 0.503, 11.382], [0.458, 9.596, 9.101], [3.5, 6.407, 6.681], [5.189, 4.848, 11.716], [6.832, 5.11, 6.971], [0.654, 3.058, 8.153], [5.507, 4.121, 6.84], [7.016, 0.033, 9.946], [9.236, 8.5, 11.366], [7.901, 5.657, 9.309], [6.113, 8.684, 8.114], [2.84, 2.36, 9.195], [4.25, 3.094, 9.57], [8.178, 5.519, 10.885], [4.323, 5.068, 6.224], [0.151, 8.377, 12.162], [1.591, 8.961, 11.701], [10.409, 2.995, 13.109], [5.189, 3.599, 8.348], [1.234, 2.075, 9.247], [5.562, 2.706, 5.968], [6.774, 5.017, 11.478], [8.28, 10.356, 7.698], [6.447, 1.08, 12.366], [6.818, 10.139, 8.381], [4.544, 0.043, 5.578], [2.665, 0.449, 13.58], [5.105, 1.976, 12.157], [5.263, 8.865, 12.576], [9.606, 9.1, 9.884], [5.759, 1.071, 6.131], [3.595, 9.379, 7.728], [0.237, 4.09, 15.945], [4.974, 2.012, 10.539], [9.48, 6.137, 7.351], [5.159, 3.53, 12.719], [8.721, 3.647, 7.702], [3.735, 7.748, 5.719], [1.659, 9.166, 10.091], [0.486, 8.895, 6.094], [0.653, 2.485, 10.692], [8.58, 7.017, 11.373], [1.92, 6.02, 6.899], [4.563, 8.34, 8.532], [8.738, 1.705, 11.322], [1.916, 9.595, 5.65], [4.697, 6.318, 12.151], [0.292, 7.362, 5.525], [4.346, 7.848, 11.718], [10.341, 7.376, 15.56], [8.717, 0.44, 6.226], [3.476, 9.358, 6.1], [0.119, 4.393, 5.943], [10.071, 3.192, 6.937], [9.85, 2.878, 11.58], [9.642, 1.796, 6.224], [0.574, 0.648, 8.725], [2.781, 7.98, 12.112], [1.758, 10.432, 12.348], [7.323, 9.156, 14.942], [8.234, 5.179, 7.838], [8.28, 9.646, 12.021], [5.866, 0.78, 7.727], [6.865, 5.9, 22.836], [6.816, 5.617, 20.671], [5.116, 7.014, 22.545], [6.88, 6.923, 19.076], [6.864, 4.527, 24.308], [5.113, 4.204, 20.166], [1.618, 3.237, 23.936], [6.876, 8.384, 20.532], [3.367, 4.528, 24.307], [3.394, 3.113, 20.393], [8.617, 8.487, 23.932], [3.407, 1.559, 18.965], [1.619, 9.742, 22.349], [10.337, 8.397, 20.557], [6.836, 1.58, 18.953], [8.768, 2.731, 18.684], [3.365, 5.9, 22.833], [3.366, 9.777, 24.308], [10.366, 0.654, 22.832], [10.366, 4.53, 24.309], [3.367, 2.087, 24.362], [6.867, 7.336, 24.361], [1.62, 9.43, 20.295], [1.618, 4.491, 22.352], [10.313, 6.911, 19.094], [10.373, 3.066, 20.494], [5.021, 5.52, 18.604], [1.618, 5.359, 18.581], [1.626, 10.654, 18.703], [8.615, 4.492, 22.353], [8.617, 3.236, 23.935], [9.087, 6.656, 14.885], [10.366, 2.088, 24.36], [3.366, 7.336, 24.358], [5.116, 1.765, 22.545], [10.366, 7.339, 24.36], [8.59, 5.454, 18.721], [3.327, 1.356, 16.993], [6.96, 0.388, 20.692], [8.615, 9.741, 22.348], [3.323, 4.476, 15.997], [10.4, 5.601, 20.669], [8.674, 0.21, 18.624], [3.316, 0.37, 20.702], [8.616, 7.016, 22.544], [5.091, 8.001, 18.817], [6.864, 3.126, 20.345], [5.093, 6.022, 16.452], [5.145, 0.315, 18.866], [3.332, 5.606, 20.679], [8.598, 9.477, 20.253], [6.866, 0.651, 22.835], [1.543, 2.669, 18.768], [3.358, 8.367, 20.576], [10.366, 9.78, 24.301], [1.618, 8.487, 23.932], [5.116, 9.738, 22.351], [1.618, 1.768, 22.545], [8.626, 4.164, 20.249], [1.627, 4.15, 20.248], [5.117, 4.489, 22.35], [6.867, 2.086, 24.361], [6.867, 9.778, 24.307], [5.117, 8.484, 23.934], [1.584, 7.956, 18.842], [8.616, 1.767, 22.544], [3.366, 0.651, 22.836], [3.36, 6.93, 19.13], [1.616, 7.016, 22.543], [5.119, 9.454, 20.294], [10.365, 5.902, 22.836], [5.117, 3.236, 23.934], [8.616, 8.011, 18.786], [3.817, 1.378, 12.924], [5.11, 2.42, 16.088], [1.84, 5.491, 16.495], [10.388, 6.611, 17.062], [3.137, 9.771, 14.562], [8.86, 1.835, 14.914], [5.108, 2.81, 18.553], [1.643, 1.311, 14.576], [5.55, 9.244, 14.474], [6.934, 1.502, 16.995], [6.196, 4.484, 15.832], [10.385, 1.636, 18.963], [8.343, 5.211, 16.335], [1.835, 10.263, 16.425], [10.366, 0.457, 20.603], [3.181, 6.807, 17.072], [10.565, 1.284, 16.838], [6.858, 6.709, 17.068], [10.409, 8.979, 15.8], [5.383, 0.52, 15.006], [8.479, 10.546, 16.244], [4.971, 7.617, 15.292], [10.565, 2.458, 14.974]]}, "run_times": ["melt and quench of 2 cells with the learned potential PET-MAD, 64 runs (168 atoms): 2,501 to 6,194 s each on 4 vCPUs (AMD EPYC, Intel Xeon).", "r²SCAN relaxation in VASP, 128 runs (168 atoms): 1,434 to 18,487 s each on 16 vCPUs (AMD EPYC, Intel Xeon).", "HSE06 single point in VASP, 4 runs (168 atoms): 1,682 to 2,807 s each on 16 vCPUs (AMD EPYC, Intel Xeon)."]}